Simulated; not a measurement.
{"material": "monolayer h-BN on V(100)", "family": "monolayer boron nitride on conductors", "design": {"channel": "h-BN", "contact": "V", "face": "(100)"}, "system": "monolayer h-BN on V(100)", "channel": "h-BN", "contact": "V", "contact_structure": "bcc", "contact_face": "(100)", "method": "One unstrained sheet on a slab of the contact, relaxed in r²SCAN+rVV10 by our DFT code, with 0.1 eV of Gaussian smearing, from a structure that the learned potential PET-MAD had chosen and relaxed. The free sheet's HSE06 band edges, with spin–orbit shifts from r²SCAN in VASP, are placed by the electrostatic potential at the sheet's innermost atoms. The values are the cells' weighted mean.", "check_against_measurements": {"summary": "Against published spectra on nine clean conductors (graphite, and faces of Cu, Ni, Pt, Ir, Rh and Ru, such as those of Fernandez et al.), the hole barriers were all too low, by 0.49 eV on average. The change from one contact to another was 0.40 eV off (root mean square), against 0.93 for predicting no change, or 0.39 against 0.52 without Ni. Rh counts at the upper of its two bands, and Ru at an upper band that was read by eye from a figure of Brugger et al. (2008). With the value that they state, the change is 1.14 eV off, against 1.44. A tenth measured contact gave no result. The other properties, the metallic compounds and the layered conductors but graphite weren't compared. These figures are from single relaxations, with no second start close to the contact.", "properties": {"hole barrier": {"bar": "missed, with an error in a change of 1.14 eV if Ru counts at its source's own value, against a bar of 0.40 and 1.44 for predicting no change, though the least resolved change rests on the 0.40 eV that its upper band gives", "least_change_taken_as_resolved": "0.4 eV"}}}, "known_limit": "A grown sheet's large moiré, with its tightly and loosely bound regions, isn't represented. Free h-BN's calculated conduction edge lies at Γ and near the vacuum level, so it is probably a diffuse state outside the sheet, which a contact would move. It was shifted rigidly all the same. The barrier to the sheet's own band at K is about 0.5 eV higher.", "limits": "This is an ideal, clean and static contact to an undoped sheet, unlike a metal that is evaporated straight onto one. The free sheet's edges are moved rigidly, which leaves out the contact's screening of the gap and the mixing of their states. Barriers read from transistors can be far lower. Only pure Fe, Co and Ni have spin, and no charge density wave is looked for, though a contact's free top layer can relax into one. The sheet can shift one thin slab's work function by up to about 0.3 eV.", "caution": "Some of these results are doubtful; see the notes after them.", "definitions": "The electron barrier is the sheet's conduction edge less the Fermi level, and the hole barrier the Fermi level less its valence edge. The spacing is between the two facing planes of atoms. The work of separation parts the two without letting either relax.", "free_sheet": {"structure": "honeycomb", "lattice_A": [2.499, 2.499], "ionisation_energy_eV": 6.576, "electron_affinity_eV": 0.955}, "values": {"electron_barrier_eV": 1.988, "hole_barrier_eV": 3.632, "work_function_of_slab_underside_eV": 3.815, "vacuum_level_change_on_adding_sheet_eV": -0.371, "rigid_work_of_separation_J_per_m2": 1.559, "spacing_between_outer_planes_A": 2.194}, "cells": [{"contact_thickness": "6 planes", "contact_strains": [0.029, -0.0098], "area_A2": 27.05, "weight": 0.5, "values": {"electron_barrier_eV": 1.992, "hole_barrier_eV": 3.629, "work_function_of_slab_underside_eV": 3.808, "vacuum_level_change_on_adding_sheet_eV": -0.356, "rigid_work_of_separation_J_per_m2": 1.536, "spacing_between_outer_planes_A": 2.202}, "largest_force_eV_per_A": 0.03, "structure_from_learned_potential": {"cell_A": [[0.0, 4.329, 0.0], [-6.249, -2.165, 0.0], [0.0, 0.0, 23.786]], "symbols": ["B", "N", "B", "N", "B", "N", "B", "N", "B", "N", "V", "V", "V", "V", "V", "V", "V", "V", "V", "V", "V", "V", "V", "V", "V", "V", "V", "V"], "positions_A": [[-7.482, 0.816, 16.454], [-7.474, 2.266, 16.398], [-5.026, 0.816, 16.454], [-5.032, 2.267, 16.403], [-6.254, 3.014, 16.598], [-6.254, 4.44, 16.786], [-2.49, 0.809, 16.068], [-2.486, 2.263, 16.276], [-3.769, 2.975, 16.077], [-3.772, 4.427, 16.278], [-2.194, 2.303, 14.177], [0.003, -0.132, 14.471], [-4.058, 0.14, 14.179], [0.001, 2.156, 12.939], [-4.182, 2.21, 12.85], [-2.066, 0.045, 12.85], [-4.166, 0.0, 11.377], [-2.083, 2.165, 11.377], [0.0, 0.0, 11.377], [-2.083, 0.0, 9.818], [0.0, 2.165, 9.818], [-4.166, 2.165, 9.818], [0.0, 0.0, 8.328], [-4.166, 0.0, 8.328], [-2.083, 2.165, 8.328], [-4.166, 2.165, 7.0], [-2.083, 0.0, 7.0], [0.0, 2.165, 7.0]]}, "structure_after_dft": {"cell_A": [[0.0, 4.329, 0.0], [-6.249, -2.165, 0.0], [0.0, 0.0, 23.786]], "symbols": ["B", "N", "B", "N", "B", "N", "B", "N", "B", "N", "V", "V", "V", "V", "V", "V", "V", "V", "V", "V", "V", "V", "V", "V", "V", "V", "V", "V"], "positions_A": [[-7.483, 0.687, 16.491], [-7.479, 2.132, 16.429], [-5.027, 0.687, 16.489], [-5.031, 2.132, 16.43], [-6.255, 2.876, 16.617], [-6.255, 4.305, 16.771], [-2.492, 0.682, 16.116], [-2.482, 2.14, 16.276], [-3.77, 2.847, 16.119], [-3.779, 4.304, 16.276], [-2.265, 2.176, 14.127], [0.001, -0.305, 14.346], [-3.993, 0.016, 14.126], [-0.003, 2.138, 12.91], [-4.196, 2.151, 12.791], [-2.053, -0.013, 12.791], [-4.166, 0.0, 11.366], [-2.083, 2.165, 11.366], [0.0, 0.0, 11.366], [-2.083, 0.0, 9.838], [0.0, 2.165, 9.838], [-4.166, 2.165, 9.838], [0.0, 0.0, 8.364], [-4.166, 0.0, 8.364], [-2.083, 2.165, 8.364], [-4.166, 2.165, 7.081], [-2.083, 0.0, 7.081], [0.0, 2.165, 7.081]]}}, {"contact_thickness": "7 planes", "contact_strains": [0.029, -0.0098], "area_A2": 27.05, "weight": 0.5, "values": {"electron_barrier_eV": 1.985, "hole_barrier_eV": 3.636, "work_function_of_slab_underside_eV": 3.822, "vacuum_level_change_on_adding_sheet_eV": -0.385, "rigid_work_of_separation_J_per_m2": 1.583, "spacing_between_outer_planes_A": 2.186}, "largest_force_eV_per_A": 0.032, "structure_from_learned_potential": {"cell_A": [[0.0, 4.329, 0.0], [-6.249, -2.165, 0.0], [0.0, 0.0, 25.274]], "symbols": ["B", "N", "B", "N", "B", "N", "B", "N", "B", "N", "V", "V", "V", "V", "V", "V", "V", "V", "V", "V", "V", "V", "V", "V", "V", "V", "V", "V", "V", "V", "V"], "positions_A": [[-9.192, 0.815, 17.941], [-9.198, 2.266, 17.891], [-6.656, 0.808, 17.555], [-6.652, 2.262, 17.764], [-7.935, 2.974, 17.565], [-7.938, 4.427, 17.764], [-4.172, 0.849, 18.087], [-4.171, 2.274, 18.274], [-5.399, 2.979, 17.942], [-5.392, 4.429, 17.887], [-1.974, 2.301, 15.666], [-0.113, 0.137, 15.665], [-4.164, -0.134, 15.963], [0.02, 2.208, 14.345], [-4.166, 2.152, 14.436], [-2.103, 0.044, 14.345], [-4.166, 0.0, 12.848], [-2.083, 2.165, 12.848], [0.0, 0.0, 12.848], [-2.083, 0.0, 11.356], [0.0, 2.165, 11.356], [-4.166, 2.165, 11.356], [0.0, 0.0, 9.829], [-4.166, 0.0, 9.829], [-2.083, 2.165, 9.829], [-4.166, 2.165, 8.325], [-2.083, 0.0, 8.325], [0.0, 2.165, 8.325], [-2.083, 2.165, 7.0], [-6.249, 2.165, 7.0], [-4.166, 0.0, 7.0]]}, "structure_after_dft": {"cell_A": [[0.0, 4.329, 0.0], [-6.249, -2.165, 0.0], [0.0, 0.0, 25.274]], "symbols": ["B", "N", "B", "N", "B", "N", "B", "N", "B", "N", "V", "V", "V", "V", "V", "V", "V", "V", "V", "V", "V", "V", "V", "V", "V", "V", "V", "V", "V", "V", "V"], "positions_A": [[-9.197, 0.703, 17.965], [-9.203, 2.148, 17.912], [-6.664, 0.699, 17.609], [-6.657, 2.154, 17.769], [-7.941, 2.864, 17.611], [-7.948, 4.319, 17.768], [-4.178, 0.727, 18.092], [-4.178, 2.157, 18.238], [-5.408, 2.868, 17.966], [-5.402, 4.313, 17.911], [-1.899, 2.19, 15.622], [-0.206, 0.024, 15.624], [-4.174, -0.339, 15.849], [0.033, 2.149, 14.274], [-4.174, 2.126, 14.397], [-2.12, -0.014, 14.273], [-4.166, 0.0, 12.836], [-2.083, 2.165, 12.836], [0.0, 0.0, 12.836], [-2.083, 0.0, 11.361], [0.0, 2.165, 11.361], [-4.166, 2.165, 11.361], [0.0, 0.0, 9.854], [-4.166, 0.0, 9.854], [-2.083, 2.165, 9.854], [-4.166, 2.165, 8.371], [-2.083, 0.0, 8.371], [0.0, 2.165, 8.371], [-2.083, 2.165, 7.089], [-6.249, 2.165, 7.089], [-4.166, 0.0, 7.089]]}}], "notes_on_the_results": {"notes": ["in the first cell, the atoms of the sheet's lowest plane lie from 1.92 to 2.57 Å over the contact's top plane, and the barriers are means over places that differ by up to 0.24 eV", "in the second cell, the atoms of the sheet's lowest plane lie from 1.91 to 2.54 Å over the contact's top plane, and the barriers are means over places that differ by up to 0.22 eV", "the sheet is chemically bound, by over 1 J/m², so mixed states may lie in its gap, and the barriers only say where the free sheet's edges would lie"]}, "run_times": ["starting structure from the learned potential PET-MAD, 2 runs (28 to 31 atoms): 30 to 49 s each on 16 vCPUs (AMD EPYC).", "r²SCAN+rVV10 relaxation in our DFT code, 2 runs (28 to 31 atoms): 67 to 68 s each on 16 vCPUs (AMD EPYC).", "r²SCAN+rVV10 single point in our DFT code, 2 runs (28 to 31 atoms): 41 to 94 s each on 16 vCPUs (AMD EPYC).", "r²SCAN+rVV10 single points on the whole and its two parts in our DFT code, 2 runs (28 to 31 atoms): 58 s each on 16 vCPUs (AMD EPYC)."]}